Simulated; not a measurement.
{"formula": "SrSbF5", "space_group": "Pbcm", "property": "surface energy and band edges", "of": {"face": "(0 1 0)", "termination": "2 F, with Sb at 0.58 Å beneath it as cut"}, "method": {"name": "r²SCAN on a slab, with HSE06 for the band edges that are marked so", "program": "dft", "known_error": "In our tests on ten faces, ionisation energies were on average 0.4 eV off in HSE06 and 0.8 in r²SCAN, and up to 1.1 and 1.7 too low (MgO), and seven faces' affinities 0.3 and 0.4 eV off on average, and up to 0.9 and 1.2; the surface energy is untested."}, "notes": ["The band edges are the crystal's own, and leave out the face's states in the gap.", "The cut isn't flat, but goes round some atoms.", "The cut breaks 8.1 Sr–F (2.49 Å) bonds per nm², for the two new faces together.", "The slab is bare and stoichiometric. A learned potential (PET-OMat) chose its cut and starting positions, from which r²SCAN relaxed it, with its middle held. A reconstruction may have been missed.", "The values leave out spin–orbit coupling.", "The remaining notes are on the crystal's structure and ground state.", "The gap of a halide in r²SCAN is typically 25 to 35% too narrow, by our tests."], "caution": "The crystal's structure or ground state is in some doubt; see the notes after the results.", "structure": {"cell": {"a": 4.403, "b": 8.801, "c": 11.179}, "sites": [["Sr", "4c", 0.013, 0.25, 0], ["Sb", "4d", 0.3922, 0.0541, 0.25], ["F", "4d", 0.0764, 0.2146, 0.25], ["F", "8e", 0.0897, 0.5117, 0.6129], ["F", "8e", 0.4743, 0.703, 0.1119]], "relaxed_in": "r²SCAN", "starting_structure": "a measured one from the Crystallography Open Database", "slab": {"atoms": 84, "thickness_A": 26.4, "surface_cell": {"a": 4.4, "b": 11.18, "gamma": 90.0}}}, "values": {"surface_energy_J_per_m2": 0.29, "ionisation_energy_eV": 7.36, "electron_affinity_eV": 2.04, "ionisation_energy_hse06_eV": 7.91, "electron_affinity_hse06_eV": 1.73, "gap_at_face_eV": 5.22, "filled_surface_states_above_valence_top_eV": 0.1, "tensile_surface_stress_averaged_over_directions_N_per_m": 0.2, "outer_atoms_move_out_from_slab_middle_A": {"F": -0.17}}, "ground_state": {"method": "r²SCAN", "program": "dft", "energy_above_hull_meV_per_atom": 0, "magnetic_order": "none"}, "notes_on_the_results": {"notes": ["The remaining notes are on the crystal's structure and ground state.", "Learned potentials relaxed some other structures of this formula and put them higher, and DFT didn't calculate them, so one may still be lower."]}, "run_times": {"this_property": ["The learned potential PET-OMat, first guess at the structure, which DFT may not use (28 atoms): 12 s on 4 vCPUs (AMD EPYC).", "The learned potential PET-OMat, screening and relaxations of candidate slabs, 4 runs: from 1.9 min (at most 128 atoms, 1 face) to 14 min (at most 128 atoms, 13 faces) on 16 vCPUs, summing to 24 min.", "r²SCAN relaxation in a fixed cell, 6 runs (cell with vacuum): from 32 s (56 atoms, 8 k-points, 6 steps) to 91 s (140 atoms, 4 k-points, 6 steps) on 16 vCPUs (AMD EPYC), summing to 6.1 min.", "r²SCAN single point, 5 runs: from 17 s (28 atoms, 40 k-points) to 2.7 min (84 atoms, 6 k-points, cell with vacuum) on 4 vCPUs (Intel Xeon 6975P-C), summing to 4.3 min.", "r²SCAN single point, 7 runs (cell with vacuum): from 12 s (56 atoms, 6 k-points) to 81 s (140 atoms, 6 k-points) on 16 vCPUs (AMD EPYC), summing to 3.9 min.", "r²SCAN single point with band energies, 3 runs (cell with vacuum): from 83 s (84 atoms, 10 k-points, bands at 21 k-points) to 5.7 min (140 atoms, 6 k-points, bands at 14 k-points) on 16 vCPUs, summing to 9.0 min.", "r²SCAN single point with band energies (28 atoms, 20 k-points, bands at 1 k-point): 22 s on 4 vCPUs (AMD EPYC).", "HSE06 single point with band energies (28 atoms, 20 k-points, bands at 1 k-point): 30 s on 16 vCPUs (AMD EPYC).", "HSE06 single point, 3 runs (cell with vacuum): from 56 s (56 atoms, 3 k-points) to 3.2 min (84 atoms, 4 k-points) on 16 vCPUs (AMD EPYC), summing to 5.5 min.", "Together these used 13 vCPU-hours.", "These runs were for 3 cuts of its faces together."]}}